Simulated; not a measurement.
{"property": "hyperfine couplings of a paramagnetic defect, as ESR and ENDOR would see them", "host": "α-quartz SiO₂", "formula": "SiO2", "defect": "Ge on a site of Si next to Sn on a site of Si", "symbol": "Ge_Si–Sn_Si", "charge": -1, "spin_S": "1/2", "method": "Every coupling is calculated by DFT, and not measured, in the plane-wave PAW program VASP 6.6.1 (a patched build), with the tensors as in Szász, Hornos, Marsman and Gali (Phys. Rev. B 88, 075202). Each is under its method's name: the screened hybrid HSE06; DD-PBE0, an unscreened hybrid with a share of 1/ε∞ = 0.417 of exact exchange (with ε∞ from r²SCAN in our DFT code); the meta-GGA r²SCAN; or the GGA PBEsol. With less exact exchange a trapped carrier tends to spread further. The cell has 144 sites, on r²SCAN's lattice from our DFT code, with the Γ point alone, a cutoff of 400 eV and the PAW files Ge_d_GW, O, Si_GW and Sn_d_GW. The starting structure and the spin came from an earlier search over sites, shapes and spins, in r²SCAN and HSE06 in our DFT code. HSE06 relaxed it at that spin, aiming at forces under 0.05 eV/Å. Each method was then made self-consistent at that one structure and spin, from HSE06's orbitals. The contact term includes VASP's perturbative term for the core's polarisation at O, which VASP finds with a GGA's potential in every method. It leaves out the frozen core's polarisation at Ge, Si and Sn. The calculation is scalar-relativistic, with no spin–orbit coupling, and so has no g shift and no orbital term. It has no vibrations either. Nuclear spins, moments and abundances are from EasySpin's table, after Stone (IAEA INDC(NDS)-0658 and 0650).", "lab_check": "For nuclei other than transition-metal guests' own, the method passed its check against 73 measured couplings of 45 centres: HSE06's median error in a coupling's size was 7%, with 65 within 30%. DD-PBE0's was 7%, r²SCAN's 10% and PBEsol's 19%. HSE06's median error in 16 measured quadrupole couplings' sizes was 8%, and 58 of 71 centres had the point group of their source's model. Signs weren't checked, and many of the measured values were read from abstracts or from others' tables. Another 8 measured centres have no finished calculation.", "known_error": "In tests in HSE06 on a few centres, the largest coupling of the atom with the most spin changed by up to 7% in a cell twice as large (5 centres, in SiC, AlN, Si₃N₄ and HfO₂), by up to 3% with a higher cutoff and finer grids (9 centres), and by under 1% when relaxed further (10). In the first two of those tests, weaker couplings changed by up to 11% and 6%. All of those were at the Γ point. For five more centres in smaller cells of InGaZnO₄, In₂O₃ and ZnO, three of them at a mean-value point, the higher cutoff and finer grids changed none by over 4%. In narrower gaps the spin reaches further, and the errors are larger: for Se⁺ in Si, in PBEsol, 512 sites on a mesh changed the nearest Si's coupling by about 20%, and a weaker one by over a factor of two. Each PAW file was tested on a few small radicals or free ions, against all-electron X2C in PySCF in the same functional, with the coupling's operator by our own code. Each isotope below has VASP's error in a for the worst test with s-like spin, and for the worst with pure p or d spin, whose a comes from polarisation alone, where there was such a test. Those errors are percentages of the all-electron HSE06 value, and a positive one lies on the side away from zero. With p or d spin, much of r²SCAN's and PBEsol's difference from HSE06 in a is this error in the core's treatment, so b and the atoms' spins compare the functionals more fairly. The field gradients weren't tested in that way. Quadrupole couplings of B, Zn, Ga, Ge and In may be somewhat off. Searching 61 defects again, with three times the random moves, found a lower state at 7 of their 183 stable charges (4%).", "definitions": "Couplings are for H = S·A·I, with the state's whole spin S, and include the sign of the isotope's magnetic moment. The isotropic part a is the contact term. The axial part b is half of the dipolar principal value of largest size, so an axial tensor has a + 2b along its axis and a − b across it. At g = 2, 28.0 MHz splits a line by 1 mT. Vzz is the electric field gradient's principal value of largest size, and η is |Vxx − Vyy|/|Vzz|. In the methods other than HSE06, b and Vzz are from the principal values whose axes lie nearest to HSE06's. An atom's spin is the net spin, in electrons, of all the space that is nearer to it than to any other atom, so a vacancy's is shared among its neighbours. The parts by angular momentum are those within its PAW sphere, which misses much of a diffuse orbital and can take in some of a neighbour's. Places are in Å from the defect's middle. They and the axes are in the Cartesian frame of the primitive cell below. A small v is a vacancy.", "notes": ["The search met a lower state, at this charge or another, in which the host had rearranged further or another defect had formed. That state wasn't taken as a start."], "structure_in_HSE06": {"in_words": "One Ge lies on a 4-fold site of Si, with 4 O at 1.71 to 1.75 Å. One Sn lies 0.31 Å from a 4-fold site of Si, with 4 O at 1.97 to 2.08 Å. Those two atoms are 3.00 Å apart.", "atoms_as_element_x_y_z_spin": ["Ge 0.28 -1.18 -0.88 0.01", "Sn -0.28 1.18 0.88 0.41", "O -1.04 -0.14 -0.54 0.23", "O -0.45 -2.68 -1.36 0.00", "O 1.35 -0.59 -2.13 0.01", "O 1.36 -1.68 0.42 0.04", "O -1.17 2.86 0.37 0.04", "O -1.52 0.63 2.32 0.02", "O 1.15 1.96 2.07 0.16"]}, "spin_on_all_atoms_by_element": {"HSE06": {"Ge": 0.01, "O": 0.56, "Si": 0.01, "Sn": 0.41}, "DD-PBE0": {"Ge": 0.01, "O": 0.55, "Si": 0.01, "Sn": 0.43}, "r²SCAN": {"Ge": 0.01, "O": 0.57, "Si": 0.01, "Sn": 0.4}, "PBEsol": {"Ge": 0.02, "O": 0.59, "Si": 0.02, "Sn": 0.37}}, "isotopes": {"¹¹⁹Sn": {"I": "1/2", "γ/2π_MHz/T": -15.966, "natural_abundance_percent": 8.59, "tests_on_radicals": {"with s-like spin": {"all_electron_a_in_HSE06_MHz": -4108, "VASP's_error_percent": {"HSE06": -2, "r²SCAN": -3, "PBEsol": 4}}, "with pure p spin": {"all_electron_a_in_HSE06_MHz": -1134, "VASP's_error_percent": {"HSE06": -9, "r²SCAN": -22, "PBEsol": 8}}, "VASP's_error_in_b_in_HSE06_percent": 0}}, "⁷³Ge": {"I": "9/2", "γ/2π_MHz/T": -1.49, "Q_barn": -0.19, "natural_abundance_percent": 7.73, "tests_on_radicals": {"with s-like spin": {"all_electron_a_in_HSE06_MHz": -209, "VASP's_error_percent": {"HSE06": -3, "r²SCAN": -4, "PBEsol": 0}}, "with pure p spin": {"all_electron_a_in_HSE06_MHz": -60.2, "VASP's_error_percent": {"HSE06": -12, "r²SCAN": -18, "PBEsol": 1}}, "VASP's_error_in_b_in_HSE06_percent": -1}}, "¹⁷O": {"I": "5/2", "γ/2π_MHz/T": -5.774, "Q_barn": -0.0256, "natural_abundance_percent": 0.038, "tests_on_radicals": {"with s-like spin": {"all_electron_a_in_HSE06_MHz": -275, "VASP's_error_percent": {"HSE06": 3, "r²SCAN": 15, "PBEsol": 6}}, "with pure p spin": {"all_electron_a_in_HSE06_MHz": -58.8, "VASP's_error_percent": {"HSE06": 5, "r²SCAN": 69, "PBEsol": 19}}, "VASP's_error_in_b_in_HSE06_percent": 2}}, "²⁹Si": {"I": "1/2", "γ/2π_MHz/T": -8.465, "natural_abundance_percent": 4.6832, "tests_on_radicals": {"with s-like spin": {"all_electron_a_in_HSE06_MHz": -416, "VASP's_error_percent": {"HSE06": 1, "r²SCAN": -5, "PBEsol": 2}}, "with pure p spin": {"all_electron_a_in_HSE06_MHz": -145, "VASP's_error_percent": {"HSE06": 3, "r²SCAN": -15, "PBEsol": 8}}, "VASP's_error_in_b_in_HSE06_percent": -1}}}, "about_the_shells": "No symmetry was imposed on the runs. The approximate point group has those of the crystal's operations that keep the nearby atoms within 0.07 Å (0.2 Å in a flexible network, if its bonds match), and the main spins and their couplings within 15%, in HSE06 or on a mesh if one was run. Spins and tensors are averaged over it, since the supercell and its k-point often have less symmetry than the defect. Where they split like nuclei by more than that, the group found is too low. A shell is the nuclei of one element that lie about as far from the defect's middle and whose principal values match within about 5% of the largest, by symmetry or by chance. Its values are their mean, and its place, neighbours and axis are those of one of them. Only the defect's own atoms, those with the most spin and the most strongly coupled are given, and none that lies nearly as close to the defect's image in the next cell. The values are for one frozen structure, whose spin can be gathered on fewer atoms than ESR finds. A real centre that hops or tunnels between like distortions shows their average, and one on another of the host's sites may differ.", "approximate_point_group": "C1", "shells": [{"nucleus": "¹¹⁹Sn", "count": 1, "role": "the defect's own and the one with the most spin in HSE06", "place_Å": "-0.28 1.18 0.88", "neighbours": "4 O at 1.97 to 2.08 Å", "spin_on_each_atom": {"HSE06": 0.411, "DD-PBE0": 0.428, "r²SCAN": 0.403, "PBEsol": 0.371}, "spin_in_its_sphere_in_HSE06": {"s": 0.27, "p": 0.074, "d": 0.02, "f": 0.013}, "isotropic_a_MHz": {"HSE06": -13112, "DD-PBE0": -13269, "r²SCAN": -13823, "PBEsol": -12487}, "axial_b_MHz": {"HSE06": -173, "DD-PBE0": -195, "r²SCAN": -165, "PBEsol": -134}, "principal_values_in_HSE06_MHz": [-13458, -12974, -12903], "axis_of_b_in_HSE06": "0.80 -0.43 -0.42"}, {"nucleus": "⁷³Ge", "count": 1, "role": "the defect's own", "place_Å": "0.28 -1.18 -0.88", "from_the_nearest_atom_with_the_most_spin_Å": 3.0, "neighbours": "4 O at 1.71 to 1.75 Å", "spin_on_each_atom": {"HSE06": 0.015, "DD-PBE0": 0.013, "r²SCAN": 0.014, "PBEsol": 0.019}, "spin_in_its_sphere_in_HSE06": {"s": -0.001, "p": -0.006}, "isotropic_a_MHz": {"HSE06": 2.91, "DD-PBE0": 7.41, "r²SCAN": -0.44, "PBEsol": -5.58}, "axial_b_MHz": {"HSE06": 0.27, "DD-PBE0": 0.37, "r²SCAN": 0.31, "PBEsol": 0.14}, "principal_values_in_HSE06_MHz": [3.46, 2.71, 2.56], "axis_of_b_in_HSE06": "-0.36 0.75 0.56", "quadrupole_coupling_eQVzz/h_MHz": {"HSE06": 39.5, "DD-PBE0": 41.5, "r²SCAN": 37.2, "PBEsol": 35.9}, "η_in_HSE06": 0.42}, {"nucleus": "¹⁷O", "count": 1, "place_Å": "-1.04 -0.14 -0.54", "from_the_nearest_atom_with_the_most_spin_Å": 2.08, "neighbours": "1 Ge at 1.71 Å and 1 Sn at 2.08 Å", "spin_on_each_atom": {"HSE06": 0.234, "DD-PBE0": 0.234, "r²SCAN": 0.234, "PBEsol": 0.232}, "spin_in_its_sphere_in_HSE06": {"s": 0.014, "p": 0.193}, "isotropic_a_MHz": {"HSE06": -118, "DD-PBE0": -125, "r²SCAN": -126, "PBEsol": -109}, "core's_part_of_a_in_HSE06_MHz": 32.2, "axial_b_MHz": {"HSE06": -39.5, "DD-PBE0": -40.3, "r²SCAN": -39.1, "PBEsol": -37.0}, "principal_values_in_HSE06_MHz": [-197, -78.7, -78.2], "axis_of_b_in_HSE06": "0.73 0.44 0.52", "quadrupole_coupling_eQVzz/h_MHz": {"HSE06": 5.84, "DD-PBE0": 5.86, "r²SCAN": 5.63, "PBEsol": 5.68}, "η_in_HSE06": 0.96}, {"nucleus": "¹⁷O", "count": 1, "place_Å": "1.15 1.96 2.07", "from_the_nearest_atom_with_the_most_spin_Å": 2.02, "neighbours": "1 Si at 1.59 Å and 1 Sn at 2.02 Å", "spin_on_each_atom": {"HSE06": 0.156, "DD-PBE0": 0.155, "r²SCAN": 0.157, "PBEsol": 0.158}, "spin_in_its_sphere_in_HSE06": {"s": 0.014, "p": 0.121}, "isotropic_a_MHz": {"HSE06": -118, "DD-PBE0": -124, "r²SCAN": -123, "PBEsol": -110}, "core's_part_of_a_in_HSE06_MHz": 19.3, "axial_b_MHz": {"HSE06": -24.9, "DD-PBE0": -25.0, "r²SCAN": -25.0, "PBEsol": -24.0}, "principal_values_in_HSE06_MHz": [-168, -93.3, -93.2], "axis_of_b_in_HSE06": "0.40 0.59 0.70", "quadrupole_coupling_eQVzz/h_MHz": {"HSE06": 3.77, "DD-PBE0": 3.79, "r²SCAN": 3.58, "PBEsol": 3.65}, "η_in_HSE06": 0.99}, {"nucleus": "¹⁷O", "count": 1, "place_Å": "-1.17 2.86 0.37", "from_the_nearest_atom_with_the_most_spin_Å": 1.97, "neighbours": "1 Si at 1.59 Å and 1 Sn at 1.97 Å", "spin_on_each_atom": {"HSE06": 0.035, "DD-PBE0": 0.033, "r²SCAN": 0.035, "PBEsol": 0.04}, "spin_in_its_sphere_in_HSE06": {"s": 0.004, "p": 0.025}, "isotropic_a_MHz": {"HSE06": -38.5, "DD-PBE0": -37.1, "r²SCAN": -38.8, "PBEsol": -41.4}, "core's_part_of_a_in_HSE06_MHz": 3.71, "axial_b_MHz": {"HSE06": -5.71, "DD-PBE0": -5.47, "r²SCAN": -5.73, "PBEsol": -6.03}, "principal_values_in_HSE06_MHz": [-49.9, -32.9, -32.7], "axis_of_b_in_HSE06": "-0.62 0.77 0.13", "quadrupole_coupling_eQVzz/h_MHz": {"HSE06": -4.64, "DD-PBE0": -4.69, "r²SCAN": -4.37, "PBEsol": -4.48}, "η_in_HSE06": 0.5}, {"nucleus": "¹⁷O", "count": 1, "place_Å": "-1.52 0.63 2.32", "from_the_nearest_atom_with_the_most_spin_Å": 1.98, "neighbours": "1 Si at 1.58 Å and 1 Sn at 1.98 Å", "spin_on_each_atom": {"HSE06": 0.021, "DD-PBE0": 0.019, "r²SCAN": 0.021, "PBEsol": 0.025}, "spin_in_its_sphere_in_HSE06": {"s": 0.005, "p": 0.012}, "isotropic_a_MHz": {"HSE06": -40.9, "DD-PBE0": -38.4, "r²SCAN": -40.5, "PBEsol": -45.9}, "core's_part_of_a_in_HSE06_MHz": 1.3, "axial_b_MHz": {"HSE06": -3.03, "DD-PBE0": -2.85, "r²SCAN": -2.99, "PBEsol": -3.32}, "principal_values_in_HSE06_MHz": [-47.0, -38.0, -37.8], "axis_of_b_in_HSE06": "-0.68 -0.01 0.73", "quadrupole_coupling_eQVzz/h_MHz": {"HSE06": -5.09, "DD-PBE0": -5.14, "r²SCAN": -4.83, "PBEsol": -4.9}, "η_in_HSE06": 0.38}, {"nucleus": "¹⁷O", "count": 1, "place_Å": "1.36 -1.68 0.42", "from_the_nearest_atom_with_the_most_spin_Å": 3.33, "neighbours": "1 Si at 1.61 Å and 1 Ge at 1.75 Å", "spin_on_each_atom": {"HSE06": 0.035, "DD-PBE0": 0.036, "r²SCAN": 0.035, "PBEsol": 0.035}, "spin_in_its_sphere_in_HSE06": {"s": 0.004, "p": 0.006}, "isotropic_a_MHz": {"HSE06": -35.2, "DD-PBE0": -33.9, "r²SCAN": -39.7, "PBEsol": -39.1}, "core's_part_of_a_in_HSE06_MHz": 0.42, "axial_b_MHz": {"HSE06": -1.89, "DD-PBE0": -1.95, "r²SCAN": -2.16, "PBEsol": -1.82}, "principal_values_in_HSE06_MHz": [-39.0, -33.5, -33.1], "axis_of_b_in_HSE06": "-0.40 0.91 0.12", "quadrupole_coupling_eQVzz/h_MHz": {"HSE06": -6.42, "DD-PBE0": -6.49, "r²SCAN": -6.15, "PBEsol": -6.18}, "η_in_HSE06": 0.32}, {"nucleus": "²⁹Si", "count": 1, "place_Å": "-2.99 0.88 2.81", "from_the_nearest_atom_with_the_most_spin_Å": 3.34, "neighbours": "4 O at 1.58 to 1.63 Å", "spin_on_each_atom": {"HSE06": 0.003, "DD-PBE0": 0.003, "r²SCAN": 0.003, "PBEsol": 0.004}, "spin_in_its_sphere_in_HSE06": {"s": 0.001, "p": 0.002}, "isotropic_a_MHz": {"HSE06": -13.3, "DD-PBE0": -11.7, "r²SCAN": -13.6, "PBEsol": -16.5}, "axial_b_MHz": {"HSE06": -0.78, "DD-PBE0": -0.75, "r²SCAN": -0.76, "PBEsol": -0.83}, "principal_values_in_HSE06_MHz": [-14.9, -12.6, -12.5], "axis_of_b_in_HSE06": "0.97 -0.18 -0.19"}], "agreement_between_methods": {"about": "Each is against HSE06. The overlap is 1 − Σ|s − s′|/Σ(|s| + |s′|) over all atoms, and is 1 where their spins are the same. The counts and the mean are over the shells above that have a principal value of 5 MHz or more in HSE06, and the mean is of the changes' sizes, in the principal value whose axis lies nearest to that of HSE06's largest.", "DD-PBE0": {"overlap_of_the_atoms'_spins": 0.98, "shells_with_the_same_sign_of_a": "7 of 7", "same_strongest_shell": true, "mean_change_in_the_largest_principal_value_percent": 5}, "r²SCAN": {"overlap_of_the_atoms'_spins": 0.99, "shells_with_the_same_sign_of_a": "7 of 7", "same_strongest_shell": true, "mean_change_in_the_largest_principal_value_percent": 4}, "PBEsol": {"overlap_of_the_atoms'_spins": 0.96, "shells_with_the_same_sign_of_a": "7 of 7", "same_strongest_shell": true, "mean_change_in_the_largest_principal_value_percent": 10}}, "host_crystal": {"space_group": "P3_221", "primitive_cell_Å": ["4.9192 0.0000 0.0000", "-2.4596 4.2602 0.0000", "0.0000 0.0000 5.4160"], "supercell_matrix": [[-2, 1, 0], [-2, -3, 0], [2, 1, 2]], "nearest_image_Å": 13}, "run_times": ["a rough start in PBEsol or PBEsol+U, an HSE06 relaxation, and the couplings in HSE06 and then in the three other methods, in VASP (144 atoms): 4,672 s on 16 vCPUs (Intel Xeon)."]}